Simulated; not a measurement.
{"formula": "Mg2CoRh5B2", "space_group": "P4/mbm", "property": "surface energy and work function", "of": {"face": "(1 0 0)", "termination": "Rh, with Mg at 1.01 Å beneath it as cut"}, "method": {"name": "r²SCAN on a slab", "program": "dft", "known_error": "In our r²SCAN tests on four faces of Fe and Ni, work functions were 0.25 to 1.0 eV too low, and Fe's mean surface energy matched measurement; other magnets' are untested."}, "notes": ["The slab was started in the crystal's magnetic order, and no other was tried at the face.", "The surface stress is rough: in our test on one face of a metal, it went from 0.8 to 1.9 N/m with the mesh and the thickness.", "The moments are sizes, for each element's outermost atoms, however deep those lie. Each is within a sphere whose radius is about 0.4 of its atom's shortest bond, so a change in that bond at the face changes the value by that alone.", "The cut isn't flat, but goes round some atoms.", "The cut breaks 29.6 Mg–Rh (2.79 Å), 14.8 Co–Rh (2.56 Å), 14.8 Rh–Rh (2.98 Å) and 7.4 Mg–B (2.60 Å) bonds per nm², for the two new faces together.", "The slab is bare and stoichiometric. A learned potential (PET-OMat) chose its cut and starting positions, from which r²SCAN relaxed it. A reconstruction may have been missed, and no other thickness was tried.", "The remaining notes are on the crystal's structure and ground state.", "r²SCAN can give a metal moments that are too large, or that the real one lacks, and can choose the wrong order."], "caution": "Some of these results are doubtful; see the notes after them.", "values": {"surface_energy_J_per_m2": 2.22, "work_function_eV": 4.07, "tensile_surface_stress_averaged_over_directions_N_per_m": 1.9, "outer_atoms_move_out_from_slab_middle_A": {"Rh": -0.14}, "moment_within_spheres_of_topmost_atoms_μB": {"Co": 2.27}, "their_moment_within_spheres_in_the_crystal_μB": {"Co": 2.32}}, "structure": {"cell": {"a": 9.312, "c": 2.901}, "sites": [["Mg", "4g", 0.1761, 0.6761, 0], ["Co", "2a", 0, 0, 0], ["Rh", "2c", 0, 0.5, 0.5], ["Rh", "8j", 0.0712, 0.2151, 0.5], ["B", "4g", 0.3734, 0.8734, 0]], "relaxed_in": "r²SCAN", "starting_structure": "a calculated one from the Materials Cloud three-dimensional crystals database, as copied in the data set Massive Atomic Diversity", "slab": {"atoms": 40, "thickness_A": 18.6, "surface_cell": {"a": 2.9, "b": 9.31, "gamma": 90.0}}}, "ground_state": {"method": "r²SCAN", "program": "dft", "energy_above_hull_meV_per_atom": 0, "magnetic_order": "ferromagnetic"}, "notes_on_the_results": {"notes": ["The final run, on a finer mesh than the relaxation's, leaves forces of up to 0.09 eV/Å, so the moves are rough.", "Another cut of this face gives 2.15 J/m², as the mean of its two sides."]}, "run_times": {"this_property": ["The learned potential PET-OMat, first guess at the structure, which DFT may not use (20 atoms): 11 s on 4 vCPUs (AMD EPYC).", "The learned potential PET-OMat, screening and relaxations of candidate slabs, 4 runs: from 48 s (at most 109 atoms, 2 faces) to 2.5 min (at most 96 atoms, 7 faces) on 16 vCPUs, summing to 5.7 min.", "r²SCAN relaxation in a fixed cell, 6 runs (spin-polarised, cell with vacuum): from 1.9 min (40 atoms, 39 k-points, 5 steps) to 6.5 min (60 atoms, 26 k-points, 5 steps) on 16 vCPUs (AMD EPYC), summing to 23 min.", "r²SCAN single point, 9 runs (spin-polarised): from 61 s (20 atoms, 950 k-points) to 5.9 min (60 atoms, 57 k-points, cell with vacuum) on 16 vCPUs (AMD EPYC), summing to 29 min.", "Together these used 15 vCPU-hours.", "These runs were for 6 cuts of its faces together."]}}